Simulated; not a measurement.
{"formula": "TlCr3S5", "space_group": "C2/m", "property": "effective masses", "method": {"name": "r²SCAN without spin–orbit coupling or phonons, as the bare bands' conductivity masses, averaged over each edge's carriers at 300 K", "program": "The DFT code and BoltzTraP2 26.3.1", "known_error": "We have no test on magnets, whose masses depend strongly on the functional."}, "notes": ["A carrier's mass is the harmonic mean over directions.", "The distance to the next band is the least at one k-point, among the states within 0.1 eV of the edge.", "A density-of-states mass is that of one band with both spins which would hold as many carriers.", "Spin–orbit coupling on its heavy atoms can change the masses markedly.", "The moments are held in their order, which a real crystal may have lost at 300 K. Another order, even of nearly the same energy, can halve or double a heavy mass.", "Coordinates of k are in the reciprocal axes of the conventional cell.", "The remaining notes are on the crystal's structure and ground state.", "r²SCAN can choose the wrong magnetic order, or give one to a crystal that really has none."], "caution": "Some of these results are doubtful; see the notes after them.", "structure": {"cell": {"a": 19.435, "b": 3.501, "c": 12.006, "beta": 122.22}, "sites": [["Tl", "4i", 0.2372, 0, 0.3238], ["Cr", "2a", 0, 0, 0], ["Cr", "2c", 0, 0, 0.5], ["Cr", "4i", 0.3364, 0, 0.1122], ["Cr", "4i", 0.4866, 0, 0.7273], ["S", "4i", 0.0763, 0, 0.8933], ["S", "4i", 0.0911, 0, 0.4179], ["S", "4i", 0.2443, 0, 0.8818], ["S", "4i", 0.4204, 0, 0.8462], ["S", "4i", 0.422, 0, 0.3505]], "relaxed_in": "r²SCAN", "starting_structure": "a calculated one from the Materials Project"}, "values": {"electron_mass_mₑ": 2.5, "electron_masses_by_direction_mₑ": {"along b": 1.7, "at 6° from the normal to the ab plane": 2.1, "at 6° from a": 6.2}, "electron_density_of_states_mass_mₑ": 2.9, "effective_density_of_conduction_states_at_300_K_per_cm3": 1.3e+20, "conduction_bottom_at": "zone-boundary point k = (0.5, 0.5, −0.5)", "distance_to_the_next_conduction_band_of_its_spin_eV": 0.17, "distance_to_the_conduction_bottom_of_the_other_spin_eV": 0.07, "hole_mass_mₑ": 1.3, "hole_masses_by_direction_mₑ": {"at 15° from c": 0.76, "at 15° from the normal to the bc plane": 1.4, "along b": 2.7}, "hole_density_of_states_mass_mₑ": 0.85, "effective_density_of_valence_states_at_300_K_per_cm3": 2e+19, "valence_top_at": "zone-boundary point k = (1, 0, −0.5)", "distance_to_the_next_valence_band_of_its_spin_eV": 0.4, "distance_to_the_valence_top_of_the_other_spin_eV": 0.44}, "ground_state": {"method": "r²SCAN", "program": "dft", "energy_above_hull_meV_per_atom": 0, "magnetic_order": "ferrimagnetic", "kind_of_order_is_decided_in_this_method": false}, "notes_on_the_results": {"notes": ["The gap of these bands, 0.79 eV, is well under HSE06's, 1.63, but HSE06 can overstate the gaps of such compounds, so either may be the nearer.", "The remaining notes are on the crystal's structure and ground state.", "The magnetic order is undecided, since the lowest states are too close to rank with confidence.", "Against the structure on which the magnetic orders were first compared, the lowest one's relaxation shifts atoms by up to 0.09 Å.", "Without a U, the gap in r²SCAN of a compound with moments on an open d shell can be several times too narrow."]}, "run_times": {"this_property": ["r²SCAN single point with band energies, 5 runs (18 atoms, 144 k-points, spin-polarised): from 26 s (bands at 60 k-points) to 56 s (bands at 294 k-points) on 16 vCPUs (AMD EPYC), summing to 3.9 min.", "BoltzTraP2, band interpolation and Boltzmann transport (18 atoms, 9 bands, 578 irreducible k-points): 8 s on 4 vCPUs (AMD EPYC).", "Together these used 62 vCPU-minutes."]}}